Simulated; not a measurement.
{"formula": "ZnGa2GeN4", "space_group": "I-42m", "property": "refractive index and optical absorption", "method": {"name": "r²SCAN by independent particles, moved to HSE06's gap, without excitons, local fields, phonons or spin–orbit coupling", "program": "dft", "known_error": "In our tests on 54 crystals with direct gaps over 1.2 eV, it missed the refractive index measured below the gap by 3% on average, while Abbe numbers were about a quarter too high, and absorption near the edge was often only half the measured."}, "notes": ["The onsets share the error of HSE06's gap. In our tests on 150 semiconductors to which it gave 1 to 4 eV, HSE06 missed the measured gap by 0.3 eV on average, and was up to about 1 eV too narrow in ionic ones.", "The remaining notes are on the crystal's structure and ground state.", "The gap in r²SCAN is typically 20 to 30% too narrow, by our tests."], "values": {"refractive_index_at_long_wavelengths": 2.25, "electronic_permittivity": 5.04, "refractive_index_at_589_nm": 2.32, "refractive_index_at_589_nm_by_polarisation": {"across c": 2.32, "along c": 2.33}, "birefringence_at_long_wavelengths": 0.002, "birefringence_at_589_nm": 0.005, "abbe_number": 19, "onset_of_direct_absorption_at_1_per_μm_eV": 3.06, "onset_above_band_gap_eV": 0.06, "onset_of_direct_absorption_at_10_per_μm_eV": 4.05, "direct_absorption_at_589_nm_per_μm": 0, "efficiency_of_an_ideal_solar_cell_0.5_μm_thick_by_direct_absorption_percent": 4.0}, "structure": {"cell": {"a": 4.524, "c": 8.867}, "sites": [["Zn", "2a", 0, 0, 0], ["Ga", "4d", 0, 0.5, 0.25], ["Ge", "2b", 0, 0, 0.5], ["N", "8i", 0.234, 0.234, 0.3748]], "relaxed_in": "r²SCAN", "starting_structure": "a calculated one from the Alexandria database"}, "ground_state": {"method": "r²SCAN", "program": "dft", "energy_above_hull_meV_per_atom": 6, "magnetic_order": "none"}, "notes_on_the_results": {"notes": ["Every transition is moved up by 0.90 eV, which makes the least direct gap 2.99 eV, as in HSE06. That is also its band gap.", "The transition across r²SCAN's least direct gap, at Γ, is allowed: its Kane energy 2|p|²/m is 3.4 eV, as a mean over polarisations (0.00 across c and 10 along c). Another strong transition lies only 0.08 eV higher, and isn't counted.", "Some polarisation reaches 1 per μm at 3.01 eV, and at 3.09 eV all of them do, a spread of 0.08 eV. By axis, it is first reached at 3.09 eV across c and 3.01 eV along c.", "Up to 10 eV, the mean ε₂, smoothed, has a peak of 7.0 at 9.1 eV.", "Sunlight (AM1.5G) offers 1.9 mA/cm² above the band gap of 2.99 eV, of which a film 500 nm thick on a mirror, with no reflection at its front, absorbs 1.6. With only the radiative loss of a perfect absorber with that gap, a film's efficiency would be 4.0%."]}, "run_times": {"this_property": ["HSE06 single point (8 atoms, 5×5×5 k-mesh): 11 s on 16 vCPUs (AMD EPYC).", "r²SCAN single point with independent-particle optics, 2 runs (8 atoms, 200 k-points): 5 s (1 k-point for the optics, 12 empty bands) and 64 s (22 empty bands) on 4 vCPUs (AMD EPYC).", "Together these used 7.5 vCPU-minutes."]}}